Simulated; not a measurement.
{"formula": "Ni3MoTe4", "space_group": "P-43m", "property": "plasma frequency and Fermi velocity", "method": {"name": "r²SCAN", "program": "The DFT code and BoltzTraP2 26.3.1", "known_error": "In our tests on 28 metals, its plasma frequencies missed the measured ones by 13% in the median and were mostly too high, most of all in the magnets Fe and FeSn, at 1.7 and 2.6 times the measured."}, "notes": ["BoltzTraP2 interpolated the bands from 55 irreducible k-points. The sums over the Fermi surface are at 300 K, without spin–orbit coupling. The plasma frequency is Drude's, unscreened. All electrons are taken to have one mean free path λ, which isn't calculated. Correlations that make electrons heavier are left out.", "These are the figures of the magnetic order that is given, and can change much with that order."], "caution": "The crystal's structure or ground state is in some doubt; see the notes after the results.", "structure": {"cell": {"a": 5.742}, "sites": [["Ni", "3c", 0, 0.5, 0.5], ["Mo", "1b", 0.5, 0.5, 0.5], ["Te", "4e", 0.2405, 0.2405, 0.2405]], "relaxed_in": "r²SCAN", "starting_structure": "a calculated one, made by putting other elements into a structure from the Materials Project or the Crystallography Open Database and relaxing it with the learned potential PET-OMat"}, "values": {"plasma_frequency_eV": 1.89, "rms_fermi_velocity_1e5_m_per_s": 2.22, "resistivity_times_mean_free_path_1e-16_ohm_m2": 34.0, "spin_polarisation_of_current_percent": -21}, "ground_state": {"method": "r²SCAN", "program": "dft", "energy_above_hull_meV_per_atom": 42, "magnetic_order": "ferromagnetic"}, "notes_on_the_results": {"notes": ["The mean plasma frequency is 1.19 eV for the majority spin and 1.47 eV for the minority spin, which add in squares. In these sums the two spins have 0.11 and 0.55 states per eV and atom, with root-mean-square velocities of 3.47 and 1.89 × 10⁵ m/s. With one relaxation time, the current's spin polarisation is 21%, in favour of the minority spin.", "The remaining notes are on the crystal's structure and ground state.", "DFT often gives a metal weak moments that the real one lacks, so this one's may not be real."]}, "run_times": {"this_property": ["r²SCAN single point with band energies (8 atoms, 432 k-points, bands at 28 k-points, spin-polarised): 33 s on 4 vCPUs (AMD EPYC).", "r²SCAN single point with band energies, 2 runs (8 atoms, 432 k-points, spin-polarised): 14 s (bands at 55 k-points) and 48 s (bands at 320 k-points) on 16 vCPUs (AMD EPYC).", "BoltzTraP2, band interpolation and Boltzmann transport, 2 runs (8 atoms, 7 bands): 3 s (28 irreducible k-points) and 4 s (55 irreducible k-points) on 4 vCPUs (AMD EPYC).", "Together these used 19 vCPU-minutes."]}}